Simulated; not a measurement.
{"formula": "C18H10N4O4Zn", "space_group": "P-1", "property": "surface energy and band edges", "of": {"face": "(0 1 0)", "termination": "H (out of ONH), with H (out of CH) at 0.12 Å, 2 C (out of C2H) at 0.57 Å, half a plane of Zn2N2 at 1.05 Å, C at 1.34 Å, H (out of C2H) at 1.47 Å, C at 1.79 Å, C (out of CH) at 1.96 Å, ON (out of ONH) at 2.16 Å and C at 2.40 Å beneath it as cut"}, "method": {"name": "r²SCAN+rVV10 on a slab", "program": "dft"}, "notes": ["The cut isn't flat, but goes round some atoms.", "The cut breaks 4.3 Zn–O (1.94 to 2.34 Å) bonds per nm², for the two new faces together.", "The slab is bare and stoichiometric. A learned potential (PET-OMat) chose its cut and starting positions, from which r²SCAN+rVV10 relaxed it.", "The remaining notes are on the crystal's structure and ground state.", "The gap in r²SCAN+rVV10 is typically 20 to 30% too narrow, by our tests."], "caution": "Some of these results are doubtful; see the notes after them.", "values": {"surface_energy_J_per_m2": null, "ionisation_energy_eV": null, "electron_affinity_eV": null}, "structure": {"cell": {"a": 6.723, "b": 8.158, "c": 14.003, "alpha": 103.33, "beta": 97.67, "gamma": 95.42}, "sites": [["Zn", "2i", 0.1216, 0.5028, 0.403], ["C", "2i", 0.0048, 0.5962, 0.8065], ["C", "2i", 0.024, 0.0834, 0.518], ["C", "2i", 0.0232, 0.2022, 0.4525], ["C", "2i", 0.0392, 0.7175, 0.9868], ["C", "2i", 0.0765, 0.8294, 0.1533], ["C", "2i", 0.099, 0.0929, 0.8607], ["C", "2i", 0.1125, 0.6175, 0.9023], ["C", "2i", 0.1382, 0.2053, 0.0273], ["C", "2i", 0.1786, 0.327, 0.2078], ["C", "2i", 0.2371, 0.4351, 0.736], ["C", "2i", 0.2486, 0.2268, 0.1265], ["C", "2i", 0.2879, 0.5391, 0.9124], ["C", "2i", 0.3504, 0.4461, 0.829], ["C", "2i", 0.3901, 0.7866, 0.4066], ["C", "2i", 0.4222, 0.1492, 0.1462], ["C", "2i", 0.4391, 0.2813, 0.3193], ["C", "2i", 0.4835, 0.8236, 0.7569], ["C", "2i", 0.506, 0.9566, 0.4541], ["O", "2i", 0.0405, 0.8458, 0.6373], ["O", "2i", 0.0969, 0.3593, 0.4978], ["O", "2i", 0.3113, 0.7065, 0.4649], ["O", "2i", 0.3713, 0.733, 0.3151], ["N", "2i", 0.0687, 0.5067, 0.7251], ["N", "2i", 0.1453, 0.7352, 0.0778], ["N", "2i", 0.2062, 0.1094, 0.9495], ["N", "2i", 0.2746, 0.3539, 0.3017], ["H", "2i", 0.0651, 0.1353, 0.5976], ["H", "2i", 0.1483, 0.0153, 0.7966], ["H", "2i", 0.162, 0.8437, 0.2269], ["H", "2i", 0.2849, 0.3684, 0.6684], ["H", "2i", 0.3702, 0.5558, 0.9866], ["H", "2i", 0.3485, 0.8784, 0.7371], ["H", "2i", 0.4035, -0.0118, 0.5919], ["H", "2i", 0.4795, 0.0691, 0.0856], ["H", "2i", 0.4854, 0.3832, 0.8323], ["H", "2i", 0.5119, 0.3054, 0.3962]], "relaxed_in": "r²SCAN+rVV10", "starting_structure": "a measured one from the Crystallography Open Database", "slab": {"atoms": 148, "thickness_A": 15.7, "surface_cell": {"a": 6.72, "b": 14.0, "gamma": 82.3}}}, "ground_state": {"method": "r²SCAN+rVV10", "program": "dft", "energy_above_hull_meV_per_atom": 223, "magnetic_order": "none"}, "notes_on_the_results": {"notes": ["More than 3.5 Å below the face, neighbouring atoms move 0.7 Å against each other as the slab relaxes, so it may no longer be a piece of this crystal. So its figures are unreliable, and none is given as a value.", "The remaining notes are on the crystal's structure and ground state.", "Its volume ends 8% smaller than in the measured structure from which it began. The calculation leaves out thermal and zero-point expansion."], "on_the_method": {"known_error": "None applies, since it gives no value."}}, "run_times": {"this_property": ["The learned potential PET-OMat, first guess at the structure, which DFT may not use (74 atoms): 39 s on 4 vCPUs (AMD EPYC).", "The learned potential PET-OMat, screening and relaxations of candidate slabs, 8 runs: from 9 s (at most 128 atoms) to 14 min (at most 200 atoms, 8 faces) on 16 vCPUs, summing to 46 min.", "r²SCAN+rVV10 relaxation in a fixed cell, 5 runs (6 k-points, cell with vacuum): from 2.7 min (148 atoms, 18 steps) to 4.4 min (222 atoms, 19 steps) on 16 vCPUs (AMD EPYC), summing to 17 min.", "r²SCAN+rVV10 single point, 17 runs: from 10 s (74 atoms, 24 k-points) to 8.8 min (222 atoms, 28 k-points, cell with vacuum) on 16 vCPUs (AMD EPYC), summing to 31 min.", "r²SCAN+rVV10 single point with band energies, 4 runs: from 9 s (74 atoms, 12 k-points, bands at 1 k-point) to 2.3 min (222 atoms, 6 k-points, bands at 17 k-points, cell with vacuum) on 16 vCPUs (AMD EPYC), summing to 4.5 min.", "HSE06 single point with band energies (74 atoms, 12 k-points, bands at 4 k-points): 36 s on 32 vCPUs (AMD EPYC).", "HSE06 single point, 2 runs (148 atoms, 2 k-points, cell with vacuum): 72 to 95 s each on 16 vCPUs (AMD EPYC).", "Together these used 27 vCPU-hours.", "These runs were for 5 cuts of its faces together."]}}